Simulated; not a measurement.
{"formula": "Mo2CrFe3", "space_group": "R-3m", "property": "orbital make-up of the electronic states", "method": {"name": "r²SCAN, with Löwdin's projections of the states", "program": "our DFT code", "known_error": "In our tests on 61 crystals, our DFT code and VASP agreed within 0.05 eV on a centre and 1 point on a share nine times in ten, but another choice of orbitals often changes a share by 10 to 60% of itself, and typically moves a centre by 0.1 eV, or by 0.3 for an early metal's d and 0.7 for a metal's p."}, "notes": ["Our DFT code projects the states on free atoms' orbitals, made orthogonal by Löwdin's method, and our own script averages over energy, so counts and shares are approximate.", "A shell's centre is the mean energy of the middle 80% of its filled states, over all its element's atoms, and its marks are the means around their 10% and 90% points. Its count includes its share of the bonds, so a formally empty shell has one too.", "Energies are from the Fermi level, and states are counted down to −12 eV, or −17 for Mo 4d and Cr 3d. A shell may have gaps between its marks, so its centre is a mean and needn't be a level. Weight in a distant band can pull a mark far out, and the centre too.", "Densities of states are of both spins, and are converged to about 5%, except beside narrow peaks and in dips. Those at the Fermi level are averaged over about 0.1 eV, so beside a steep edge they take in its tail.", "The rest of the states lies in shells that aren't named, such as most elements' outer s, or in no orbital, as between the atoms. Most metals' empty p shells aren't projected on, so their neighbours' counts and shares take in part of that weight.", "The remaining notes are on the crystal's structure and ground state.", "r²SCAN puts the magnetic metals Cr, Fe and Co too low in energy beside many of their compounds, so one that has been made can seem unstable, most of all where that element is among its competing phases.", "r²SCAN can give a metal moments that are too large, or that the real one lacks, and can choose the wrong order."], "caution": "The crystal's structure or ground state is in some doubt; see the notes after the results.", "structure": {"cell": {"a": 4.766, "c": 11.776}, "sites": [["Mo", "6c", 0, 0, 0.3741], ["Cr", "3a", 0, 0, 0], ["Fe", "9d", 0.5, 0, 0.5]], "relaxed_in": "r²SCAN", "starting_structure": "a calculated one from the Alexandria database"}, "values": {"filled_shells": {"Mo 4d": {"electrons_per_atom": 5.3, "centre_eV": -2.46, "lower_mark_eV": -4.8, "upper_mark_eV": -0.5}, "Cr 3d": {"electrons_per_atom": 5.2, "centre_eV": -2.34, "lower_mark_eV": -4.5, "upper_mark_eV": -0.5}, "Fe 3d": {"electrons_per_atom": 6.7, "centre_eV": -2.88, "lower_mark_eV": -4.8, "upper_mark_eV": -1.0}}, "states_at_the_fermi_level_per_eV_per_atom": 1.17, "mean_states_per_eV_per_atom_in_ranges_from_the_fermi_level": {"−1.5 to 0 eV": 0.95, "−0.3 to 0 eV": 0.95, "0 to 0.3 eV": 0.91, "0 to 1.5 eV": 1.06}, "shares_at_the_fermi_level_percent": {"Mo 4d": 40, "Fe 3d": 37, "Cr 3d": 15, "the rest": 9}, "states_at_the_fermi_level_per_eV_per_atom_of_its_element": {"Mo 4d": 1.39, "Cr 3d": 1.02, "Fe 3d": 0.86}}, "ground_state": {"method": "r²SCAN", "program": "our DFT code", "energy_above_hull_meV_per_atom": 199, "magnetic_order": "antiferromagnetic", "kind_of_order_is_decided_in_this_method": false}, "notes_on_the_results": {"notes": ["Within 1.5 eV of the Fermi level the density of states, per eV and atom and averaged over about 0.1 eV, is highest (1.55) at the lower end of that range. Within 1.5 eV of the Fermi level it is lowest (0.60) at −1.00 eV.", "The remaining notes are on the crystal's structure and ground state.", "The magnetic order is undecided, since the lowest states are too close to rank with confidence.", "In its magnetic order, a distortion shifts atoms by up to 0.08 Å, which is averaged out in the structure that is given."]}, "run_times": {"this_property": ["Our DFT code, r²SCAN single point with density of states (12 atoms, 9×9×9 k-mesh, 16×16×16 k-mesh for the density of states, spin-polarised): 1.7 min on 16 vCPUs (AMD EPYC)."]}}